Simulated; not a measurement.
{"formula": "HfTi2Ni3PdAs4", "space_group": "Pm", "property": "orbital make-up of the electronic states", "method": {"name": "r²SCAN, with Löwdin's projections of the states", "program": "our DFT code", "known_error": "In our tests on 61 crystals, our DFT code and VASP agreed within 0.05 eV on a centre and 1 point on a share nine times in ten, but another choice of orbitals often changes a share by 10 to 60% of itself, and typically moves a centre by 0.1 eV, or by 0.3 for an early metal's d and 0.7 for a metal's p."}, "notes": ["Our DFT code projects the states on free atoms' orbitals, made orthogonal by Löwdin's method, and our own script averages over energy, so counts and shares are approximate.", "A shell's centre is the mean energy of the middle 80% of its filled states, over all its element's atoms, and its marks are the means around their 10% and 90% points. Its count includes its share of the bonds, so a formally empty shell has one too.", "Energies are from the Fermi level, and states are counted down to −12 eV, or −17 for Hf 5d, Ti 3d, As 4s and As 4p. A shell may have gaps between its marks, so its centre is a mean and needn't be a level. Weight in a distant band can pull a mark far out, and the centre too.", "Densities of states are of both spins, and are converged to about 5%, except beside narrow peaks and in dips. Those at the Fermi level are averaged over about 0.1 eV, so beside a steep edge they take in its tail.", "The rest of the states lies in shells that aren't named, such as most elements' outer s, or in no orbital, as between the atoms. Most metals' empty p shells aren't projected on, so their neighbours' counts and shares take in part of that weight.", "These states are calculated without spin–orbit coupling, which would split Hf 5d."], "structure": {"cell": {"a": 6.325, "b": 3.744, "c": 7.161, "beta": 90.45}, "sites": [["Hf", "1a", 0, 0, 0], ["Ti", "1a", 0.4963, 0, 0.8598], ["Ti", "1b", 0.9304, 0.5, 0.379], ["Ni", "1a", 0.0793, 0, 0.6308], ["Ni", "1a", 0.6097, 0, 0.2467], ["Ni", "1b", 0.8335, 0.5, 0.7448], ["Pd", "1b", 0.3165, 0.5, 0.1266], ["As", "1a", 0.2219, 0, 0.3366], ["As", "1a", 0.7, 0, 0.5624], ["As", "1b", 0.2245, 0.5, 0.7763], ["As", "1b", 0.7072, 0.5, 0.0618]], "relaxed_in": "r²SCAN", "starting_structure": "a calculated one from the Open Quantum Materials Database"}, "values": {"filled_shells": {"Hf 5d": {"electrons_per_atom": 3.2, "centre_eV": -3.38, "lower_mark_eV": null, "upper_mark_eV": -0.7}, "Ti 3d": {"electrons_per_atom": 2.9, "centre_eV": -2.31, "lower_mark_eV": -6.2, "upper_mark_eV": -0.5}, "Ni 3d": {"electrons_per_atom": 8.9, "centre_eV": -2.33, "lower_mark_eV": -4.2, "upper_mark_eV": -1.0}, "Pd 4d": {"electrons_per_atom": 9.1, "centre_eV": -4.17, "lower_mark_eV": -5.9, "upper_mark_eV": -2.0}, "As 4s": {"electrons_per_atom": 1.6, "centre_eV": -12.25, "lower_mark_eV": -13.2, "upper_mark_eV": -7.9}, "As 4p": {"electrons_per_atom": 3.8, "centre_eV": -4.45, "lower_mark_eV": -6.6, "upper_mark_eV": -1.4}}, "states_at_the_fermi_level_per_eV_per_atom": 0.18, "mean_states_per_eV_per_atom_in_ranges_from_the_fermi_level": {"−1.5 to 0 eV": 0.65, "−0.3 to 0 eV": 0.19, "0 to 0.3 eV": 0.57, "0 to 1.5 eV": 0.72}, "shares_at_the_fermi_level_percent": {"Ti 3d": 44, "Ni 3d": 25, "As 4p": 12, "Hf 5d": 10, "Pd 4d": 3, "As 4s": 1, "the rest": 5}, "states_at_the_fermi_level_per_eV_per_atom_of_its_element": {"Hf 5d": 0.19, "Ti 3d": 0.44, "Ni 3d": 0.17, "Pd 4d": 0.06, "As 4s": 0.004, "As 4p": 0.062}}, "ground_state": {"method": "r²SCAN", "program": "our DFT code", "energy_above_hull_meV_per_atom": 27, "magnetic_order": "none"}, "notes_on_the_results": {"notes": ["Part of Hf 5d lies far down, among the s bands, which pull its lower mark down to −8.8 eV, so that isn't given as a value.", "Within 1.5 eV of the Fermi level the density of states, per eV and atom and averaged over about 0.1 eV, is highest (1.08) at −0.70 eV. Within 1.5 eV of the Fermi level it is lowest (0.17) at −0.05 eV."]}, "run_times": {"this_property": ["Our DFT code, r²SCAN single point with density of states (11 atoms, 300 k-points, 1,782-point k-mesh for the density of states): 85 s on 16 vCPUs (AMD EPYC)."]}}